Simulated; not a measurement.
{"series": "Wet etching of SiF₃–OSi(OH)₃, with 4 further water molecules", "what_changes": "the etchant", "about": "These values are gathered from the members' own records, and the series may have further members that aren't given here. A pair of members is compared in the methods that have both. The methods disagree on it if two put it in opposite orders, each by more than any stated margin, and it's otherwise too close to tell if one is within that margin. Signs are counted likewise. A percentage is null where the mean size is within the margin. Agreement between methods doesn't show that they're right.", "quantities": [{"quantity": "the free-energy barrier at 25 °C, in kJ/mol, as the largest rise from the separate reactants, their complex or an intermediate", "methods_and_checks": ["Each cluster is a free molecule, whose name gives the bond that breaks after a dash, or as atoms 1 and 2 of its SMILES, and one step's rate isn't a film's etch rate. The functionals' values are def2-TZVPD single points by PySCF 2.15.1, in SMD water unless another continuum is named, on B3LYP-D4's structures, which a learned potential proposed, and with B3LYP-D4's vibrations. Any CCSD(T) is Psi4 1.11's DLPNO, with MP2's correction to the basis limit and ωB97M-V's solvation. The separate reactants are the cluster alone, and the etchant with its waters, each at 1 mol/L but for water, which is pure. Every method's barrier is along the path whose top is the lowest found by ωB97M-V, though it may start from a minimum beside that path, and every method's highest free energy is on that same path, which needn't be the lowest by the other methods. These calculations missed their check against measurements. ωB97M-V's barriers are 13 kJ/mol (17%) off on average for molecules in water, and order 49 of 53 clearly different pairs rightly, but its differences are about as far off as the measured ones are large. Against films' etch rates it's 27 kJ/mol (30%) off for Si, Ge and their compounds, and 44 (54%) too low for metals' oxides. It orders only 24 of 35 clear pairs of films rightly, and wrongly makes nitride faster than silica in dilute HF, and Ge slower than Si in H₂O₂.", {"for": ["OH⁻", "H₃O⁺ (hydrolysis)"], "about": "Water's own path also runs in such a bath, so a barrier above water's doesn't mean that this etchant slows the step."}, {"for": ["H₃O⁺ (hydrolysis)"], "about": "H₃O⁺ has to stay beside the bond, and one of its own few waters attacks, so its barrier is probably higher than in a bath. "}], "members": [{"member": "water", "note": "Associative. Its record lists a doubt.", "ωB97M-V": 35.1, "PBE0-D3(BJ)": 39.7, "r²SCAN-D4": 38.8, "LC-ωPBE-D3(BJ)": 40.2, "ωB97M-V in C-PCM": 40.8}, {"member": "OH⁻", "note": "Associative. Its record lists a doubt.", "ωB97M-V": 65.9, "PBE0-D3(BJ)": 65.6, "r²SCAN-D4": 57.0, "LC-ωPBE-D3(BJ)": 62.7, "ωB97M-V in C-PCM": 65.1}, {"member": "H₃O⁺ (hydrolysis)", "note": "Associative.", "PBE0-D3(BJ)": 49.4, "r²SCAN-D4": 45.1, "LC-ωPBE-D3(BJ)": 50.7, "ωB97M-V in C-PCM": 67.9}, {"member": "HF", "note": "Associative.", "ωB97M-V": 25.5, "PBE0-D3(BJ)": 29.7, "r²SCAN-D4": 26.1, "LC-ωPBE-D3(BJ)": 28.0, "ωB97M-V in C-PCM": 35.9}, {"member": "F⁻", "note": "Associative.", "ωB97M-V": 40.0, "PBE0-D3(BJ)": 44.4, "r²SCAN-D4": 35.5, "LC-ωPBE-D3(BJ)": 37.1, "ωB97M-V in C-PCM": 46.6}, {"member": "HF₂⁻", "note": "Associative. Its record lists a doubt.", "ωB97M-V": 21.5, "PBE0-D3(BJ)": 28.0, "r²SCAN-D4": 21.7, "LC-ωPBE-D3(BJ)": 24.8, "ωB97M-V in C-PCM": 25.1}, {"member": "H₃PO₄", "note": "Associative. Its record lists a doubt.", "ωB97M-V": 40.8, "PBE0-D3(BJ)": 42.1, "r²SCAN-D4": 36.2, "LC-ωPBE-D3(BJ)": 38.7, "ωB97M-V in C-PCM": 52.7}]}, {"quantity": "the path's highest free energy above the separate reactants at 25 °C, in kJ/mol", "methods_and_checks": ["Each cluster is a free molecule, whose name gives the bond that breaks after a dash, or as atoms 1 and 2 of its SMILES, and one step's rate isn't a film's etch rate. The functionals' values are def2-TZVPD single points by PySCF 2.15.1, in SMD water unless another continuum is named, on B3LYP-D4's structures, which a learned potential proposed, and with B3LYP-D4's vibrations. Any CCSD(T) is Psi4 1.11's DLPNO, with MP2's correction to the basis limit and ωB97M-V's solvation. The separate reactants are the cluster alone, and the etchant with its waters, each at 1 mol/L but for water, which is pure. Every method's barrier is along the path whose top is the lowest found by ωB97M-V, though it may start from a minimum beside that path, and every method's highest free energy is on that same path, which needn't be the lowest by the other methods. These calculations missed their check against measurements. ωB97M-V's barriers are 13 kJ/mol (17%) off on average for molecules in water, and order 49 of 53 clearly different pairs rightly, but its differences are about as far off as the measured ones are large. Against films' etch rates it's 27 kJ/mol (30%) off for Si, Ge and their compounds, and 44 (54%) too low for metals' oxides. It orders only 24 of 35 clear pairs of films rightly, and wrongly makes nitride faster than silica in dilute HF, and Ge slower than Si in H₂O₂.", {"for": ["OH⁻", "H₃O⁺ (hydrolysis)"], "about": "Water's own path also runs in such a bath, so a barrier above water's doesn't mean that this etchant slows the step."}, {"for": ["H₃O⁺ (hydrolysis)"], "about": "H₃O⁺ has to stay beside the bond, and one of its own few waters attacks, so its barrier is probably higher than in a bath. "}], "members": [{"member": "water", "ωB97M-V": 35.1, "PBE0-D3(BJ)": 38.4, "r²SCAN-D4": 30.2, "LC-ωPBE-D3(BJ)": 40.2, "ωB97M-V in C-PCM": 40.8}, {"member": "OH⁻", "ωB97M-V": -17.0, "PBE0-D3(BJ)": -14.6, "r²SCAN-D4": -18.6, "LC-ωPBE-D3(BJ)": -9.7, "ωB97M-V in C-PCM": -24.5}, {"member": "H₃O⁺ (hydrolysis)", "PBE0-D3(BJ)": 49.4, "r²SCAN-D4": 45.1, "LC-ωPBE-D3(BJ)": 50.7, "ωB97M-V in C-PCM": 67.9}, {"member": "HF", "ωB97M-V": 24.6, "PBE0-D3(BJ)": 23.4, "r²SCAN-D4": 13.4, "LC-ωPBE-D3(BJ)": 27.2, "ωB97M-V in C-PCM": 35.9}, {"member": "F⁻", "ωB97M-V": 21.0, "PBE0-D3(BJ)": 21.2, "r²SCAN-D4": 10.1, "LC-ωPBE-D3(BJ)": 28.6, "ωB97M-V in C-PCM": 13.7}, {"member": "HF₂⁻", "ωB97M-V": 14.3, "PBE0-D3(BJ)": 11.1, "r²SCAN-D4": 3.5, "LC-ωPBE-D3(BJ)": 18.6, "ωB97M-V in C-PCM": 10.1}, {"member": "H₃PO₄", "ωB97M-V": 40.8, "PBE0-D3(BJ)": 42.1, "r²SCAN-D4": 34.1, "LC-ωPBE-D3(BJ)": 38.7, "ωB97M-V in C-PCM": 52.7}]}, {"quantity": "the free energy of the whole reaction with the neutral reagent, between separate molecules with no explicit water at 25 °C, in kJ/mol", "methods_and_checks": ["Each cluster is a free molecule, whose name gives the bond that breaks after a dash, or as atoms 1 and 2 of its SMILES, and one step's rate isn't a film's etch rate. The functionals' values are def2-TZVPD single points by PySCF 2.15.1, in SMD water unless another continuum is named, on B3LYP-D4's structures, which a learned potential proposed, and with B3LYP-D4's vibrations. Any CCSD(T) is Psi4 1.11's DLPNO, with MP2's correction to the basis limit and ωB97M-V's solvation. The separate reactants are the cluster alone, and the etchant with its waters, each at 1 mol/L but for water, which is pure.", "Against eight measured equilibria, ωB97M-V's net reactions are 28 kJ/mol (109%) too favourable for the four in which HF replaces a borate's OH, and 6 (47%) off on average for the rest.", {"for": ["HF"], "about": "Against the NBS tables (Wagman et al., J. Phys. Chem. Ref. Data 11, Suppl. 2, 1982), ωB97M-V in SMD hydrates a lone HF 14 kJ/mol (43%) too weakly, and a water 4 kJ/mol (16%) too strongly, which by itself makes the side with HF too high."}], "members": [{"member": "water", "ωB97M-V": -0.7, "PBE0-D3(BJ)": -0.2, "r²SCAN-D4": -0.9, "LC-ωPBE-D3(BJ)": 1.0, "CCSD(T)": 1.4, "ωB97M-V in C-PCM": 0.6}, {"member": "HF", "ωB97M-V": -12.5, "PBE0-D3(BJ)": -11.0, "r²SCAN-D4": -15.7, "LC-ωPBE-D3(BJ)": -8.5, "CCSD(T)": -12.9, "ωB97M-V in C-PCM": -8.7}, {"member": "H₃PO₄", "ωB97M-V": 23.7, "PBE0-D3(BJ)": 23.8, "r²SCAN-D4": 23.9, "LC-ωPBE-D3(BJ)": 24.0, "CCSD(T)": 24.0, "ωB97M-V in C-PCM": 25.8}], "agreement": {"margin": 4.0, "all methods": {"on_each_member's_sign": {"agree": 2, "disagree": 0, "too_close_to_tell": 1}, "on_each_pair's_order": {"agree": 3, "disagree": 0}}, "PBE0-D3(BJ) against ωB97M-V": {"on_each_member's_sign": {"agree": 2, "disagree": 0, "too_close_to_tell": 1}, "on_each_pair's_order": {"agree": 3, "disagree": 0}, "mean_difference": 0.7, "mean_absolute_difference_as_percent_of_the_mean_size": 5.7, "mean_absolute_difference_in_changes_between_members_as_percent_of_their_mean_size": 3.9}, "r²SCAN-D4 against ωB97M-V": {"on_each_member's_sign": {"agree": 2, "disagree": 0, "too_close_to_tell": 1}, "on_each_pair's_order": {"agree": 3, "disagree": 0}, "mean_difference": -1.07, "mean_absolute_difference_as_percent_of_the_mean_size": 9.8, "mean_absolute_difference_in_changes_between_members_as_percent_of_their_mean_size": 9.4}, "LC-ωPBE-D3(BJ) against ωB97M-V": {"on_each_member's_sign": {"agree": 2, "disagree": 0, "too_close_to_tell": 1}, "on_each_pair's_order": {"agree": 3, "disagree": 0}, "mean_difference": 2.0, "mean_absolute_difference_as_percent_of_the_mean_size": 16.3, "mean_absolute_difference_in_changes_between_members_as_percent_of_their_mean_size": 10.2}, "CCSD(T) against ωB97M-V": {"on_each_member's_sign": {"agree": 2, "disagree": 0, "too_close_to_tell": 1}, "on_each_pair's_order": {"agree": 3, "disagree": 0}, "mean_difference": 0.667, "mean_absolute_difference_as_percent_of_the_mean_size": 7.6, "mean_absolute_difference_in_changes_between_members_as_percent_of_their_mean_size": 6.9}, "ωB97M-V in C-PCM against ωB97M-V": {"on_each_member's_sign": {"agree": 2, "disagree": 0, "too_close_to_tell": 1}, "on_each_pair's_order": {"agree": 3, "disagree": 0}, "mean_difference": 2.4, "mean_absolute_difference_as_percent_of_the_mean_size": 19.5, "mean_absolute_difference_in_changes_between_members_as_percent_of_their_mean_size": 6.9}}}]}